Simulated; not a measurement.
{"formula": "Pd4BiAs2", "space_group": "P4_2/mnm", "property": "plasma frequency and Fermi velocity", "method": {"name": "r²SCAN", "program": "The DFT code and BoltzTraP2 26.3.1", "known_error": "In our tests on 28 metals, its plasma frequencies missed the measured ones by 13% in the median and were mostly too high, most of all in the magnets Fe and FeSn, at 1.7 and 2.6 times the measured."}, "notes": ["BoltzTraP2 interpolated the bands from 105 irreducible k-points. The sums over the Fermi surface are at 300 K, without spin–orbit coupling. The plasma frequency is Drude's, unscreened. All electrons are taken to have one mean free path λ, which isn't calculated. Correlations that make electrons heavier are left out."], "values": {"plasma_frequency_eV": 3.18, "rms_fermi_velocity_1e5_m_per_s": 4.57, "resistivity_times_mean_free_path_1e-16_ohm_m2": 23.5, "lowest_plasma_frequency_eV": 3.07, "highest_plasma_frequency_eV": 3.37, "resistivity_times_mean_free_path_along_best_axis_1e-16_ohm_m2": 20.9, "resistivity_times_mean_free_path_along_worst_axis_1e-16_ohm_m2": 25.0}, "structure": {"cell": {"a": 8.486, "c": 3.465}, "sites": [["Pd", "8i", 0.1969, 0.5514, 0], ["Bi", "2a", 0, 0, 0], ["As", "4f", 0.2644, 0.2644, 0]], "relaxed_in": "r²SCAN", "starting_structure": "a calculated one from the Alexandria database"}, "ground_state": {"method": "r²SCAN", "program": "dft", "energy_above_hull_meV_per_atom": 101, "magnetic_order": "none"}, "notes_on_the_results": {"notes": ["The plasma frequency is 3.07 eV in the ab plane and 3.37 along c, with a root mean square of 3.18. On their own k-mesh, these sums have 0.33 states per eV and atom at the Fermi level.", "The resistivity times λ is 25.0 × 10⁻¹⁶ Ω m² in the ab plane and 20.9 along c, with a harmonic mean of 23.5."]}, "run_times": {"this_property": ["r²SCAN single point with band energies, 3 runs (14 atoms, 192 k-points): from 17 s (bands at 45 k-points) to 58 s (bands at 320 k-points) on 16 vCPUs (Intel Xeon), summing to 98 s.", "BoltzTraP2, band interpolation and Boltzmann transport, 2 runs (14 atoms, 6 bands): 4 s (45 irreducible k-points) and 4 s (105 irreducible k-points) on 4 vCPUs (AMD EPYC).", "Together these used 27 vCPU-minutes."]}}